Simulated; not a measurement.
{"formula": "LaNiSi2", "space_group": "Cmcm", "property": "phonon-limited electrical resistivity", "method": {"name": "Harmonic phonons and their coupling to the electrons by linear response in r²SCAN, without spin–orbit coupling, and then the Boltzmann equation, whose result our own script scales to the converged plasma energy", "program": "dft", "known_error": "In our tests it gave 0.35 to 1.6 times the measured resistivities of 37 compounds, and typically 0.85 times."}, "notes": ["The mesh of phonons stands for a supercell 12 Å wide. The electrons' smearing of 0.4 eV, with which the phonons were calculated, can hide a weak charge-density wave. For the sums over the Fermi surface, the phonons and their coupling were interpolated onto a much denser mesh.", "The resistivity that is given without an axis is the inverse of the conductivity's mean over directions, the mean free path is a mean too, and the plasma energy a root mean square.", "In our tests on 20 superconductors, λ in r²SCAN was typically 1.5 times the value inferred from experiment."], "caution": "Some of these results are doubtful; see the notes after them.", "values": {"resistivity_300K_microohm_cm": 24, "resistivity_by_axis_300K_microohm_cm": {"a": 22, "b": 42, "c": 18}, "resistivity_rise_300K_percent_per_K": 0.38, "resistivity_77K_microohm_cm": 2.9, "resistivity_of_8nm_wire_along_best_of_three_axes_300K_microohm_cm": 31, "current_weighted_mean_free_path_300K_nm": 7.0, "drude_lifetime_300K_fs": 11, "electronic_thermal_conductivity_by_wiedemann_franz_300K_W_per_m_K": 31, "plasma_energy_eV": 4.3, "plasma_energy_by_axis_eV": {"a": 4.5, "b": 3.2, "c": 5.0}, "root_mean_square_fermi_speed_1e6_m_per_s": 0.54, "states_of_both_spins_at_fermi_level_per_eV_per_atom": 0.43, "electron_phonon_coupling_lambda": 0.41, "transport_electron_phonon_coupling": 0.41, "phonon_energy_below_which_half_of_the_transport_coupling_lies_meV": 24, "phonon_energy_below_which_half_of_the_resistivity_at_77K_lies_meV": 16}, "structure": {"cell": {"a": 4.229, "b": 16.627, "c": 4.095}, "sites": [["La", "4c", 0, 0.108, 0.25], ["Ni", "4c", 0, 0.3177, 0.25], ["Si", "4c", 0, 0.4591, 0.25], ["Si", "4c", 0, 0.75, 0.25]], "relaxed_in": "r²SCAN", "starting_structure": "a calculated one from the Materials Project"}, "ground_state": {"method": "r²SCAN", "program": "dft", "energy_above_hull_meV_per_atom": 0, "magnetic_order": "none"}, "notes_on_the_results": {"notes": ["The density of states is averaged over much less than 0.1 eV, and a mean over that range differs from it.", "In μΩ cm, the resistivity is 1207 times the transport coupling, λ_tr, over the square of the plasma energy in eV, times 0.92 for how fully 300 K excites the phonons, and times 0.97 for the rest: the current favours the states that scatter least, and the bands change within kT of the Fermi level. The rise with temperature and the value at 77 K are by Ziman's formula, which at 77 K lay 10 to 80% above the full Boltzmann equation in our tests.", "The wire is a square one along c, the best of three directions at right angles, whose walls scatter every electron diffusely. Wires in other directions may differ: in our two tests on cubic metals, they gave up to 7% more in NiAl, and about twice as much in ReO₃.", "The mean free path isn't scaled to the converged plasma energy, and its convergence with the mesh for the Fermi surface wasn't checked. With an eighth of the points on the mesh for the Fermi surface, the resistivity comes out 5% lower, and changes by up to 7% along single directions, and the wire's differs by 4%. That is usually mostly the coarser mesh's own error, and no error bar. The full mesh's density of states is within 3% of the converged one. The phonons' own mesh wasn't refined. The phonons were calculated directly at none of the wavevectors that would double the primitive cell, so an instability there could be missed."]}, "run_times": {"this_property": ["r²SCAN single point, 2 runs (8 atoms): 8 s (64 k-points) and 22 s (576 k-points) on 4 vCPUs (AMD EPYC).", "r²SCAN relaxation (8 atoms, 270 k-points, 2 steps): 8 s on 16 vCPUs (AMD EPYC).", "r²SCAN DFPT electron–phonon coupling with its ground state, Boltzmann resistivity and Eliashberg equations (8 atoms, 405 k-points, 15-point q-mesh, 7,680-point fine k- and q-mesh): 78 min on 60 vCPUs (Intel Xeon).", "Together these used 78 vCPU-hours."]}}